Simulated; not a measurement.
{"formula": "Mg2Au5Al", "space_group": "Pbam", "property": "Mössbauer parameters", "of": {"nucleus": "197Au"}, "method": {"name": "r²SCAN", "program": "dft", "known_error": "Those of linear gold(I) were 11 to 38% too small, and those of square-planar gold(III) up to 1.9 mm/s off, most of all where the measured one is near zero."}, "notes": ["Spin–orbit coupling is left out, which can move the gradients at and beside Au. In our tests it moved some heavy elements' by next to nothing, and Bi's in Bi₂Se₃ by over half.", "The line was fitted to shifts from −1.47 to +2.45 mm/s, so one outside that range may be further off."], "caution": "Some of these results are doubtful; see the notes after them.", "values": {"sites": {"Au1": {"isomer_shift_mm_per_s": null, "quadrupole_splitting_mm_per_s": 0.95, "Vzz_1e21_V_per_m2": 8.61, "asymmetry": 0.52, "Vzz_axis": "at 38° to its shortest bond (to Al)"}, "Au2": {"isomer_shift_mm_per_s": null, "quadrupole_splitting_mm_per_s": 0.35, "Vzz_1e21_V_per_m2": 3.22, "asymmetry": 0.35, "Vzz_axis": "at 55° to its shortest bond (to Al)"}, "Au3": {"isomer_shift_mm_per_s": null, "quadrupole_splitting_mm_per_s": -1.02, "Vzz_1e21_V_per_m2": -9.52, "asymmetry": 0.25, "Vzz_axis": "along a (towards a neighbouring Au)"}}}, "structure": {"cell": {"a": 5.628, "b": 11.144, "c": 4.337}, "sites": [["Mg", "4g", 0.1759, 0.1424, 0], ["Au", "2b", 0, 0, 0.5], ["Au", "4g", 0.183, 0.3994, 0], ["Au", "4h", 0.0656, 0.7374, 0.5], ["Al", "2d", 0, 0.5, 0.5]], "relaxed_in": "r²SCAN", "starting_structure": "a calculated one from the Alexandria database"}, "ground_state": {"method": "r²SCAN", "program": "dft", "energy_above_hull_meV_per_atom": 6, "magnetic_order": "none"}, "notes_on_the_results": {"notes": ["The parameters are for atoms at rest. Velocities are for the γ ray of 77.3 keV. The splitting has the sign of eQVzz, for the ground level's tabulated quadrupole moment Q of +547 mb (Stone, IAEA, INDC(NDS)-0833, 2021). A site's number counts its element's sites in the structure's order.", "At Au1 the isomer shift comes out as +2.54 mm/s.", "At Au1, a coarser mesh of k-points changes the quadrupole splitting by 0.05 mm/s.", "At Au2 the isomer shift comes out as +2.81 mm/s.", "At Au2, a coarser mesh of k-points changes the quadrupole splitting by 0.07 mm/s.", "At Au3 the isomer shift comes out as +2.14 mm/s.", "At Au3, a coarser mesh of k-points changes the quadrupole splitting by 0.05 mm/s.", "By Löwdin's projections in the DFT code, Au1's d orbitals hold 9.75 electrons, and dxy + dx²−y² − (dxz + dyz)/2 − dz² is +0.01, with z along the axis of Vzz; Au2's d orbitals hold 9.74 electrons, and dxy + dx²−y² − (dxz + dyz)/2 − dz² is 0.00, with z along the axis of Vzz; Au3's d orbitals hold 9.76 electrons, and dxy + dx²−y² − (dxz + dyz)/2 − dz² is 0.00, with z along the axis of Vzz. These counts move charge from anions to cations, so they compare only between sites with like neighbours, and to about 0.03 electron. A positive imbalance makes Vzz more positive, but uneven p orbitals, which aren't counted, often outweigh it.", "The isomer shift is against a source in Pt, from the density at the nucleus by a straight line that is fitted to the measured shifts of 12 sites. It misses those by nearly a fifth of their range, so the shift isn't given as a value."]}, "run_times": {"this_property": ["r²SCAN single point with electric field gradients (16 atoms, 640 k-points): 2.8 min on 4 vCPUs (Intel Xeon).", "r²SCAN single point with electric field gradients on a coarser k-mesh as a check (16 atoms, 336 k-points): 58 s on 4 vCPUs (Intel Xeon).", "r²SCAN single point (16 atoms, 336 k-points): 18 s on 16 vCPUs (AMD EPYC).", "Together these used 20 vCPU-minutes."]}}